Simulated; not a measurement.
{"formula": "Al2SbAs", "space_group": "I-42d", "property": "piezoelectric response", "method": {"name": "r²SCAN+rVV10, from the Berry phases and stresses of strained cells, the Born charges and the vibrations at Γ, at 0 K, with the response to a field in r²SCAN", "program": "dft", "known_error": "In our tests of r²SCAN on three crystals like wurtzite, d₃₃ was 2 to 20% from the measured one, and a soft crystal's coefficients, or those whose electrons' and atoms' parts largely cancel, can be much further off."}, "notes": ["The coefficients are the independent ones of one domain, in Voigt's notation, with x along a and y in the plane of a and b. e is for a held strain, and d for a free crystal.", "The values leave out spin–orbit coupling.", "The remaining notes are on the crystal's structure and ground state.", "The gap in r²SCAN+rVV10 is typically 20 to 30% too narrow, by our tests.", "With spin–orbit coupling a gap in r²SCAN+rVV10 is usually too narrow, so it needn't be nearer the real one than the gap without."], "caution": "Some of these results are doubtful; see the notes after them.", "values": {"largest_longitudinal_e_C_per_m2": 0.09, "largest_longitudinal_d_pC_per_N": 0.9, "largest_shear_d_pC_per_N": 1.6, "size_of_hydrostatic_d_pC_per_N": 0.0, "largest_longitudinal_g_mV_m_per_N": 9.0, "largest_thickness_coupling_k2_percent": 0.1, "largest_shear_thickness_coupling_k2_percent": 0.1, "largest_clamped_film_e31f_C_per_m2": 0.08, "largest_harvesting_figure_GPa": 0.1, "e_C_per_m2": {"e14": 0.07, "e36": 0.08}, "d_pC_per_N": {"d14": 1.5, "d36": 1.6}, "elastic_constants_GPa": {"C11": 101, "C12": 49.2, "C13": 49.5, "C33": 100, "C44": 49.0, "C66": 48.7}}, "structure": {"cell": {"a": 5.914, "c": 11.784}, "sites": [["Al", "8d", 0.2763, 0.25, 0.125], ["Sb", "4a", 0, 0, 0], ["As", "4b", 0, 0, 0.5]], "relaxed_in": "r²SCAN+rVV10", "starting_structure": "a calculated one from the Alexandria database"}, "ground_state": {"method": "r²SCAN+rVV10", "program": "dft", "energy_above_hull_meV_per_atom": 18, "magnetic_order": "none"}, "notes_on_the_results": {"notes": ["The longitudinal e is largest in size along (x, y, z) = (0.58, 0.58, 0.58), at +0.09 C/m². Of that, +0.72 comes from the electrons with the atoms held, and −0.63 from the atoms' shifts, to which the vibration at 342 cm⁻¹ (74% Al and 22% As, by kinetic energy) gives −0.36.", "A plate's most nearly longitudinal thickness vibration has a coupling k² of up to 0.1%, with the plate's normal along (x, y, z) = (0.58, 0.58, 0.58). Along it, the static permittivity with the cell held is 11.0, and the stiffness against stretching is 132 GPa. A shear thickness vibration's k² is up to 0.1%, with the normal along (x, y, z) = (0.71, 0.00, 0.71). Its motion is along (x, y, z) = (0.00, 1.00, 0.00), with an e of 0.07 C/m² in size and a stiffness at zero field of 48.8 GPa. The static permittivity along that normal is 11.0.", "In a film that its substrate holds in the plane, the transverse coefficient e₃₁,f, which is the charge on its faces for a stretch in the plane, is up to 0.08 C/m² in size, with the film's normal along c. With that normal, e₃₁,f is −0.08 C/m² for a stretch along (x, y, z) = (0.71, −0.71, 0.00), against +0.08 for one across that. Of the −0.08, −0.62 comes from the electrons with the atoms held, and +0.54 from the atoms' shifts, to which the vibration at 346 cm⁻¹ (74% Al and 25% As, by kinetic energy) gives +0.42. The harvesting figure e₃₁,f²/ε is up to 0.1 GPa, with the normal along c, where the film's relative permittivity is 11.0.", "In size, the largest longitudinal d is 0.9 pC/N, along (x, y, z) = (0.58, 0.58, 0.58). The largest voltage coefficient g of a plate with electrodes on its faces, which is d over the free crystal's permittivity, both along its normal, is 9.0 mV m/N, along (x, y, z) = (0.58, 0.58, 0.58). The largest shear coefficient of any cut is 1.6 pC/N in size, with the field along c, and the shear in the plane normal to the field. The crystal isn't polar, so an equal pressure on all sides gives no polarisation.", "No total e here reaches 0.1 C/m², and two programs' values can differ by 0.02 C/m², so e and the figures that follow from it are rough."]}, "run_times": {"this_property": ["r²SCAN+rVV10 finite-difference Γ-point phonons with their ground state (8 atoms, 75 k-points): 26 s on 16 vCPUs (AMD EPYC).", "r²SCAN DFPT permittivity and Born charges with their ground state (8 atoms, 75 k-points, 7×7×7 k-mesh for the density and further k-points of its own for the field's response): 73 s on 4 vCPUs (AMD EPYC).", "r²SCAN+rVV10 single point with Berry-phase polarisation, 5 runs (8 atoms, 6×6×6 k-mesh): 42 to 65 s each on 4 vCPUs (AMD EPYC), summing to 4.4 min.", "Together these used 29 vCPU-minutes."]}}